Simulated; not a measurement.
{"formula": "Cd3TeS2", "space_group": "Fdd2", "property": "point defect", "of": {"defect": "N on S's site", "site": ["S", "8a", 0, 0, 0.6361]}, "method": {"name": "HSE06 supercell at one k-point, with the atoms held where r²SCAN+rVV10 left them after a search in PBEsol, and corrected for its size", "program": "VASP 6.6.1, with our DFT code for the band gap and the permittivities, and pydefect 0.10.1 for the correction", "known_error": "Only two deep acceptors' levels were checked, which were 0.06 and 0.13 eV deeper than measured; it binds localised holes less deeply than our study in r²SCAN, by up to 2 eV in the widest gaps."}, "notes": ["Charges from +3 to −1 were calculated, in a supercell of 72 atoms whose images lie 12.1 Å apart. There, at one mean-value k-point, away from Γ, VASP relaxed 20 defect structures with PBEsol, and then, with r²SCAN+rVV10, the best at each charge that the defect held. A relaxation stops, often at its first step in the second functional, once it is predicted to gain under 4 meV more in the first or 8 meV in the second, and that gain is counted. One that runs out of steps may have up to 50 meV left. The size correction (after Kumagai and Oba) uses a static permittivity of 9.8 to 9.9 by axis. Of three sites it is on the one that is lowest at a charge of −1, by 0.04 and 0.10 eV in PBEsol. Its other charges were started only there, and on another site its levels may differ.", "Only the nearest neighbours are listed, so longer bonds may be left out.", "The remaining notes are on the crystal's structure and ground state.", "Without spin–orbit coupling, a narrow gap in r²SCAN+rVV10 of a compound of Sb, Te, Hg or Tl can be too wide as well as too narrow."], "caution": "Some of these results are doubtful; see the notes after them.", "structure": {"cell": {"a": 8.579, "b": 25.74, "c": 12.114}, "sites": [["Cd", "16b", 0.0005, 0.2406, 0], ["Cd", "16b", 0.0184, 0.4186, 0.5164], ["Cd", "16b", 0.0182, 0.0783, 0.511], ["Te", "16b", 0.0017, 0.3295, 0.1331], ["S", "8a", 0, 0, 0.1355], ["S", "8a", 0, 0, 0.6361], ["S", "16b", 0.0006, 0.164, 0.1334]], "relaxed_in": "r²SCAN+rVV10", "starting_structure": "a calculated one from the Alexandria database"}, "values": {"host_band_gap_eV": 1.67, "stable_charges": null, "transition_levels": [{"charges": "+2/0", "above_valence_band_eV": null, "below_conduction_band_eV": null}, {"charges": "0/-1", "above_valence_band_eV": null, "below_conduction_band_eV": null}]}, "ground_state": {"method": "r²SCAN+rVV10", "program": "our DFT code", "energy_above_hull_meV_per_atom": 23, "magnetic_order": "none"}, "notes_on_the_results": {"notes": ["VASP then ran HSE06 on five of the defect's structures and on the perfect cell, with the atoms held. Those are the states that were stable in r²SCAN or might become so, and the hybrid hasn't tested any other charge. The valence-band top is the perfect cell's highest level, moved by r²SCAN's step from its k-point to the true top, and the gap of 1.7 eV is HSE06's by our DFT code. These values leave out spin–orbit coupling, which narrows the ground state's gap by 0.10 eV.", "As the Fermi level rises through the gap, the defect's charge seems to go from +2 to 0, then −1. (+2/0) isn't settled: at a charge of 0, the study in r²SCAN, with self-interaction taken out, traps its hole, and the hybrid binds it less than that study does, and by under 0.6 eV if at all, on a structure from that study. The charge of +2 may not be stable at all, since the state at a charge of 0 may lie lower. (0/−1) isn't settled: at a charge of 0, the study in r²SCAN, with self-interaction taken out, traps its hole, and the hybrid binds it less than that study does, and by under 0.6 eV if at all, on a structure from that study. Whatever that state's energy, the charges +1 and −1 cross 0.16 eV above the valence-band top and 1.51 eV below the conduction-band bottom, so the acceptor level is at least that deep.", "Counting from the valence-band top, the study from r²SCAN+rVV10's energies, in the same gap, has (0/−1) at 0.34 eV. That study's energy at a charge of 0 isn't plain r²SCAN's, whose self-interaction tends to spread a carrier. The trapped hole's energy is taken from its orbital, as calculated in the same structure without that carrier.", "At a charge of −1, it has 4 Cd at 2.17 Å, where S had 4 Cd at 2.53 to 2.56 Å. At a charge of +2, with one unpaired electron and 84% of the atoms' spin on one N and one S, it has 1 S at 1.68 Å and 3 Cd at 2.28 to 2.35 Å, where S had 4 Cd at 2.53 to 2.56 Å (of which 1 Cd is now 4.79 Å away), and lies 1.5 Å off the site, and one S atom has moved 1.4 Å towards the defect's site.", "At a charge of +2, HSE06 leaves a force of 0.8 eV/Å, net of any in the perfect cell, on an atom, so that state might gain up to some tenths of an eV by relaxing. With self-interaction taken out, the study in r²SCAN traps a hole 0.34 eV from the valence-band top, at a charge of 0. Methods can differ by half an eV or more on such a carrier, even on one structure.", "These further numbers aren't settled. A state at a charge of 0 isn't counted, since a carrier is bound less than in r²SCAN with its self-interaction taken out. If it is counted, then by HSE06's own states, at +2, +1, 0 and −1, (+2/0) lies 0.17 eV above the valence-band top, and (0/−1) lies 0.22 eV above the valence-band top.", "No starting structure put a second hole into the first one's distortion, so a state with two may lie lower than any here, which would deepen its level or add one."]}, "run_times": {"this_property": ["Our DFT code, r²SCAN single point (24 atoms, 15 k-points): 34 s on 4 vCPUs (AMD EPYC).", "Our DFT code, r²SCAN single point (24 atoms, 75 k-points): 25 s on 16 vCPUs (AMD EPYC).", "Our DFT code, r²SCAN single point with band energies (24 atoms, 15 k-points, bands at 33 k-points): 31 s on 16 vCPUs (AMD EPYC).", "Our DFT code, r²SCAN single point with band energies (24 atoms, 15 k-points, bands at 4 k-points): 37 s on 4 vCPUs (AMD EPYC).", "Our DFT code, HSE06 single point (24 atoms, 32 k-points): 5.4 min on 32 vCPUs (AMD EPYC).", "Our DFT code, r²SCAN single point with band energies (24 atoms, 32 k-points, bands at 4 k-points): 42 s on 4 vCPUs (AMD EPYC).", "Our DFT code, r²SCAN DFPT Γ-point phonons, permittivity and Born charges with their ground state (24 atoms, 48 k-points, further k-points of its own for the field's response): 7.0 min on 16 vCPUs (AMD EPYC).", "pydefect, finite-size charge corrections, 28 runs: 2 to 3 s each on 4 vCPUs, summing to 61 s.", "Its runs, timed or not, include those on the perfect crystal, and the semilocal search for the defect's structures."]}}